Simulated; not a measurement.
{"material": "Fd-3m Fe₃O₄(111) on Pmmn Ag₃Sn(100)", "family": "joints between two conductors", "design": {"substrate": "Ag3Sn", "film": "Fe3O4", "fit": 1}, "method": "One abrupt interface between two stoichiometric slabs in vacuum, at 0 K, with the film strained to the substrate. Indices are on the axes of each space group's standard setting. Each crystal was relaxed beforehand in r²SCAN+rVV10 in VASP. The learned potential PET-MAD ranked its faces and endings, and with D3 chose the arrangement, and but for magnetic metals and some other magnets set the film's thinning and inner displacements and each slab's far face, which DFT holds as they are. r²SCAN+rVV10 in our DFT code (PAW, 480 eV, dipole correction) relaxed up to 6 Å on each side of the interface, and the same atoms of each slab alone, for up to three pairs of endings. The values are those of the pair with the highest work of separation less the cost of its two cuts, which is the potential's less what the bare slabs gain in DFT.", "check_against_measurements": {"summary": "The works were compared with published values for 30 pairs. The 6 pairs of solid elements, whose values rest on estimated surface energies, were 0.27 J/m² off (root mean square), but the 24 of a metal on a carbide, nitride or boride, mostly measured as liquid drops and then raised by 28% (the median by which the solid metals' calculated surface energies exceed their liquids' measured surface tensions), were 1.3 J/m² too high on average, and their differences hardly beat predicting none (1.15 against 1.26 J/m²). The work functions of 41 faces, nearly all of elements, were 0.31 eV off, and 0.11 eV too low on average. Works between other compounds, and the distance, are unchecked. About a fifth of the library was added after this comparison: most of its magnets, ordered alloys and semimetals, every crystal of over 24 atoms, and those with Pr, Nd or a noble gas.", "properties": {"work of separation": {"bar": "missed, with an error in a change of 1.18 J/m², against a bar of 0.45 and 1.44 for predicting no change", "least_change_taken_as_resolved": "1.45 J/m²"}, "contact potential": {"bar": "missed, with an error in a change of 0.41 eV, against a bar of 0.30 and 0.82 for predicting no change", "least_change_taken_as_resolved": "0.45 eV"}}}, "warnings": ["r²SCAN often makes a magnetic metal's moments too large, as it may Fe₃O₄'s.", "Nothing tests how far the two crystals would react in time, or whether this interface could be grown. Other faces, endings or oxygen contents can give very different values."], "substrate": {"formula": "Ag3Sn", "space_group": "Pmmn", "lattice_lengths_A": [4.764, 6.022, 5.165], "face": "(100)", "cells_in_the_ending": 1, "outer_planes_before_relaxing": "Ag₃Sn, Ag₃Sn at 2.4 Å", "on_the_relaxed_bare_face": "each element's outermost atom lies at a depth of 0.0 Å for Sn and 0.1 Å for Ag", "bare_work_function_eV": 4.54}, "film": {"formula": "Fe3O4", "space_group": "Fd-3m", "lattice_lengths_A": [8.33, 8.33, 8.33], "face": "(111)", "cells_in_the_ending": 1, "outer_planes_before_relaxing": "Fe, Fe at 0.6 Å, O₄ at 1.2 Å, Fe₃ at 2.4 Å", "on_the_relaxed_bare_face": "each element's outermost atom lies at a depth of 0.0 Å for Fe and 0.8 Å for O", "note": "The lattice lengths are the unstrained crystal's, and the bare levels the strained film's.", "bare_work_function_eV": 3.6}, "fit": "2 cells of Fe₃O₄(111) on 2 of Ag₃Sn(100), with [10-1] along [010], in 62.2 Å² and 124 atoms; the film is strained by +2.2% and +1.2% in the plane and −1.9% along its normal", "values": {"work_of_separation_J_per_m2": 1.34, "shortest_distance_across_A": 2.7, "contact_potential_eV": -0.95}, "standard_errors": {}, "definitions": {"work_of_separation_J_per_m2": "The energy to part the interface into two relaxed slabs, with the film still strained.", "shortest_distance_across_A": "The shortest distance between an atom of the substrate and one of the film.", "contact_potential_eV": "The film's work function less the substrate's, on the bare faces that join."}, "search": ["the learned potential PET-MAD, with D3's dispersion, relaxed 32 placings of 2 pairs of endings, and has a work of separation of 2.62 J/m² for this one", "Ag₃Sn ends, before relaxing and in one cell of its face, in Ag₃Sn, Ag₃Sn at 2.4 Å", "Fe₃O₄ ends, before relaxing and in one cell of its face, in Fe, Fe at 0.6 Å, O₄ at 1.2 Å, Fe₃ at 2.4 Å", "the potential has no spin, and was given V in place of Fe", "in the search, magnetic Fe₃O₄ kept its bulk's structure throughout"], "other_endings": ["in the same DFT with Fe₃O₄ ending in Fe, O₄ at 0.6 Å, Fe₃ at 1.8 Å, O₄ at 3.0 Å, which ranks 0.11 J/m² behind: contact potential +1.09 eV and work of separation 1.02 J/m², with a bare work function of 5.63 eV for Fe₃O₄ and O–Ag nearest across (its joined cell's furthest atom, of Fe, moved 0.28 Å)"], "bonding": "shortest distance across 2.70 Å (Fe–Ag, the film's atom first); contacts within 1.17 times their covalent radii and 0.7 Å of both atoms' shortest: Fe–Ag 12.9 per nm² at 2.70–3.00 Å, Fe–Sn 6.4 per nm² at 2.71–3.09 Å", "magnetism": ["bulk Fe₃O₄ is ferrimagnetic, with 3.8 µB on Fe (opposed) and 3.8 µB on Fe and 4.0 µB for each formula unit, which came lowest from 7 collinear starts in VASP's r²SCAN before it was relaxed, by 116 meV for each magnetic atom; longer and non-collinear orders weren't tried, and the real crystal's may differ", "in our DFT code's spheres, which differ from VASP's, its magnetic atoms nearest the interface have 3.1 to 3.3 µB on Fe, against 3.1 µB on Fe at the bare face; inside the slab they have 3.6 µB on Fe", "with spins started as in the bulk, the joined cell has 50.9 µB, and its parts 52.3"], "moments_of_the_structures_atoms_bohr_magnetons": [0.0, -0.0, 0.0, -0.0, 0.0, -0.0, 0.0, 0.0, -0.0, -0.0, -0.0, 0.0, -0.0, -0.0, -0.0, -0.0, -0.0, -0.0, 0.0, -0.02, 0.0, 0.0, -0.0, -0.0, 0.0, 0.0, -0.0, 0.0, -0.0, -0.0, -0.0, 0.0, -0.0, -0.0, -0.0, -0.0, -0.0, 0.0, -0.0, -0.02, -3.48, 0.02, 0.02, 0.01, 0.51, 3.83, 3.83, 3.83, 0.05, 0.09, 0.09, 0.08, -3.5, 3.62, -3.51, 0.07, 0.07, 0.07, 0.06, 3.63, 3.62, 3.62, 0.09, 0.07, 0.07, 0.07, -3.56, 3.62, -3.53, 0.07, 0.08, 0.08, 0.04, 3.66, 3.62, 3.61, 0.37, 0.08, 0.08, 0.08, -3.34, 3.12, -3.48, 0.02, 0.02, 0.01, 0.51, 3.83, 3.83, 3.83, 0.05, 0.09, 0.09, 0.08, -3.5, 3.62, -3.51, 0.07, 0.07, 0.07, 0.06, 3.62, 3.63, 3.62, 0.09, 0.07, 0.07, 0.07, -3.56, 3.62, -3.53, 0.08, 0.07, 0.08, 0.04, 3.62, 3.66, 3.61, 0.37, 0.08, 0.08, 0.08, -3.34, 3.12], "structure": {"cell_A": [[0.0, 6.022, 0.0], [-10.33, 0.0, 0.0], [0.0, 0.0, 38.4]], "symbols": "Ag Ag Ag Sn Ag Ag Ag Sn Ag Ag Ag Sn Ag Ag Ag Sn Ag Ag Ag Sn Ag Ag Ag Sn Ag Ag Ag Sn Ag Ag Ag Sn Ag Ag Ag Sn Ag Ag Ag Sn Fe O O O O Fe Fe Fe O O O O Fe Fe Fe O O O O Fe Fe Fe O O O O Fe Fe Fe O O O O Fe Fe Fe O O O O Fe Fe Fe O O O O Fe Fe Fe O O O O Fe Fe Fe O O O O Fe Fe Fe O O O O Fe Fe Fe O O O O Fe Fe Fe O O O O Fe Fe", "substrate_atoms": 40, "positions_from_the_learned_potential_A": [[-4.26, 3.01, 6.82], [-1.72, 4.54, 6.83], [-1.72, 1.49, 6.83], [-4.27, 0.0, 6.58], [-0.85, 0.0, 9.18], [-3.46, 4.56, 9.17], [-3.45, 1.46, 9.17], [-0.89, 3.01, 9.19], [-4.27, 3.01, 11.58], [-1.74, 4.52, 11.58], [-1.74, 1.51, 11.58], [-4.3, 0.0, 11.58], [-0.91, 0.03, 14.01], [-3.46, 4.55, 13.92], [-3.41, 1.51, 14.01], [-0.92, 3.01, 13.97], [-4.33, 3.11, 16.29], [-1.8, 4.44, 16.32], [-1.79, 1.55, 16.84], [-4.23, 5.95, 16.31], [-9.43, 3.01, 6.82], [-6.88, 4.54, 6.83], [-6.88, 1.49, 6.83], [-9.43, 0.0, 6.58], [-6.02, 0.0, 9.18], [-8.62, 4.56, 9.17], [-8.62, 1.46, 9.17], [-6.06, 3.01, 9.19], [-9.44, 3.01, 11.58], [-6.91, 4.52, 11.58], [-6.91, 1.51, 11.58], [-9.46, 0.0, 11.58], [-6.08, 5.99, 14.02], [-8.59, 4.5, 14.01], [-8.63, 1.47, 13.92], [-6.08, 3.0, 13.96], [-9.5, 2.9, 16.3], [-6.94, 4.49, 16.81], [-6.98, 1.58, 16.32], [-9.4, 0.06, 16.3], [-6.85, 4.52, 31.82], [-5.96, 2.96, 31.21], [-5.96, 0.06, 31.21], [-8.64, 4.52, 31.21], [-8.58, 1.51, 31.17], [-9.44, 3.02, 30.05], [-9.44, 0.01, 30.05], [-6.85, 1.51, 30.05], [-10.3, 4.52, 28.94], [-7.75, 0.06, 28.9], [-7.75, 2.96, 28.9], [-10.23, 1.51, 28.9], [-6.85, 4.52, 28.28], [-8.58, 1.51, 27.7], [-10.3, 4.52, 27.11], [-9.4, 2.96, 26.49], [-9.4, 0.06, 26.49], [-6.92, 1.51, 26.49], [-6.85, 4.52, 26.45], [-7.71, 0.01, 25.34], [-7.71, 3.02, 25.34], [-10.3, 1.51, 25.34], [-8.58, 1.51, 24.22], [-6.03, 3.07, 24.18], [-6.03, 5.97, 24.18], [-8.51, 4.52, 24.18], [-10.3, 4.52, 23.57], [-6.85, 4.52, 22.98], [-8.58, 1.51, 22.39], [-7.68, 5.97, 21.78], [-7.68, 3.07, 21.78], [-5.2, 4.52, 21.78], [-10.3, 4.52, 21.73], [-5.99, 3.02, 20.62], [-5.99, 0.01, 20.62], [-8.58, 4.52, 20.62], [-6.85, 4.52, 19.51], [-9.47, 3.07, 19.46], [-9.47, 5.97, 19.46], [-6.79, 1.51, 19.46], [-8.58, 1.51, 18.85], [-5.13, 1.51, 18.26], [-1.69, 1.51, 31.82], [-0.8, 5.97, 31.21], [-0.8, 3.07, 31.21], [-3.48, 1.51, 31.21], [-3.41, 4.52, 31.17], [-4.27, 0.01, 30.05], [-4.27, 3.02, 30.05], [-1.69, 4.52, 30.05], [-5.13, 1.51, 28.94], [-2.58, 3.07, 28.9], [-2.58, 5.97, 28.9], [-5.07, 4.52, 28.9], [-1.69, 1.51, 28.28], [-3.41, 4.52, 27.7], [-5.13, 1.51, 27.11], [-4.24, 5.97, 26.49], [-4.24, 3.07, 26.49], [-1.75, 4.52, 26.49], [-1.69, 1.51, 26.45], [-2.55, 3.02, 25.34], [-2.55, 0.01, 25.34], [-5.13, 4.52, 25.34], [-3.41, 4.52, 24.22], [-0.86, 0.06, 24.18], [-0.86, 2.96, 24.18], [-3.35, 1.51, 24.18], [-5.13, 1.51, 23.57], [-1.69, 1.51, 22.98], [-3.41, 4.52, 22.39], [-2.52, 2.96, 21.78], [-2.52, 0.06, 21.78], [-0.03, 1.51, 21.78], [-5.13, 1.51, 21.73], [-0.83, 0.01, 20.62], [-0.83, 3.02, 20.62], [-3.41, 1.51, 20.62], [-1.69, 1.51, 19.51], [-4.3, 0.06, 19.46], [-4.3, 2.96, 19.46], [-1.62, 4.52, 19.46], [-3.41, 4.52, 18.85], [-10.3, 4.52, 18.26]], "relaxed_positions_A": [[-4.26, 3.01, 6.82], [-1.72, 4.54, 6.83], [-1.72, 1.49, 6.83], [-4.27, 0.0, 6.58], [-0.85, 0.0, 9.18], [-3.46, 4.56, 9.17], [-3.45, 1.46, 9.17], [-0.89, 3.01, 9.19], [-4.27, 3.01, 11.58], [-1.74, 4.52, 11.58], [-1.74, 1.51, 11.58], [-4.3, 0.0, 11.58], [-0.92, 0.02, 14.02], [-3.46, 4.55, 13.97], [-3.44, 1.52, 14.02], [-0.92, 3.02, 14.04], [-4.3, 3.07, 16.39], [-1.77, 4.5, 16.4], [-1.75, 1.53, 16.82], [-4.28, 6.01, 16.36], [-9.43, 3.01, 6.82], [-6.88, 4.54, 6.83], [-6.88, 1.49, 6.83], [-9.43, 0.0, 6.58], [-6.02, 0.0, 9.18], [-8.62, 4.56, 9.17], [-8.62, 1.46, 9.17], [-6.06, 3.01, 9.19], [-9.44, 3.01, 11.58], [-6.91, 4.52, 11.58], [-6.91, 1.51, 11.58], [-9.46, 0.0, 11.58], [-6.08, 6.0, 14.02], [-8.61, 4.5, 14.02], [-8.62, 1.48, 13.97], [-6.08, 3.01, 14.03], [-9.46, 2.95, 16.39], [-6.92, 4.5, 16.8], [-6.93, 1.53, 16.4], [-9.45, 0.02, 16.36], [-6.82, 4.52, 31.84], [-5.93, 2.96, 31.23], [-5.93, 0.06, 31.23], [-8.61, 4.52, 31.23], [-8.55, 1.51, 31.19], [-9.41, 3.02, 30.08], [-9.41, 0.01, 30.08], [-6.82, 1.51, 30.08], [-10.27, 4.52, 28.96], [-7.72, 0.06, 28.92], [-7.72, 2.96, 28.92], [-10.2, 1.51, 28.92], [-6.82, 4.52, 28.31], [-8.55, 1.51, 27.72], [-10.27, 4.52, 27.13], [-9.37, 2.96, 26.52], [-9.37, 0.06, 26.52], [-6.89, 1.51, 26.52], [-6.82, 4.52, 26.47], [-7.68, 0.01, 25.36], [-7.68, 3.02, 25.36], [-10.27, 1.51, 25.36], [-8.55, 1.51, 24.25], [-6.0, 3.07, 24.2], [-6.0, 5.97, 24.2], [-8.48, 4.52, 24.2], [-10.27, 4.52, 23.59], [-6.83, 4.53, 23.01], [-8.54, 1.51, 22.36], [-7.65, 5.97, 21.82], [-7.66, 3.08, 21.81], [-5.16, 4.52, 21.82], [-10.28, 4.52, 21.71], [-6.0, 3.07, 20.65], [-5.98, -0.02, 20.58], [-8.53, 4.55, 20.59], [-6.83, 4.52, 19.61], [-9.46, 3.08, 19.48], [-9.42, 6.02, 19.49], [-6.77, 1.54, 19.49], [-8.55, 1.55, 18.89], [-5.12, 1.52, 18.44], [-1.66, 1.51, 31.84], [-0.77, 5.97, 31.23], [-0.77, 3.07, 31.23], [-3.45, 1.51, 31.23], [-3.38, 4.52, 31.19], [-4.24, 0.01, 30.08], [-4.24, 3.02, 30.08], [-1.66, 4.52, 30.08], [-5.1, 1.51, 28.96], [-2.55, 3.07, 28.92], [-2.55, 5.97, 28.92], [-5.04, 4.52, 28.92], [-1.66, 1.51, 28.31], [-3.38, 4.52, 27.72], [-5.1, 1.51, 27.13], [-4.21, 5.97, 26.52], [-4.21, 3.07, 26.52], [-1.72, 4.52, 26.52], [-1.66, 1.51, 26.47], [-2.52, 3.02, 25.36], [-2.52, 0.01, 25.36], [-5.1, 4.52, 25.36], [-3.38, 4.52, 24.25], [-0.83, 0.06, 24.2], [-0.83, 2.96, 24.2], [-3.32, 1.51, 24.2], [-5.11, 1.51, 23.59], [-1.66, 1.5, 23.01], [-3.37, 4.53, 22.36], [-2.5, 2.96, 21.81], [-2.48, 0.06, 21.82], [0.0, 1.51, 21.81], [-5.11, 1.51, 21.71], [-0.81, 0.03, 20.58], [-0.84, 2.96, 20.64], [-3.36, 1.49, 20.59], [-1.67, 1.51, 19.6], [-4.25, 0.01, 19.5], [-4.3, 2.95, 19.48], [-1.61, 4.5, 19.49], [-3.38, 4.48, 18.88], [-10.28, 4.51, 18.44]], "largest_force_eV_per_A": 0.074}, "run_times": ["structure search with the learned potential PET-MAD and D3 (124 atoms): 245 s on 16 vCPUs (AMD EPYC).", "r²SCAN+rVV10 relaxation of a slab in our DFT code, 5 runs (40 to 124 atoms): 78 to 3,529 s each on 16 vCPUs (Intel Xeon).", "r²SCAN+rVV10 single point of a slab in our DFT code, 2 runs (124 atoms): 525 to 664 s each on 60 vCPUs (AMD EPYC, Intel Xeon).", "r²SCAN+rVV10 single point of a slab in our DFT code, 3 runs (40 to 84 atoms): 68 to 810 s each on 16 vCPUs (Intel Xeon)."]}